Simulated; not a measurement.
{"formula": "WAl5", "space_group": "P6_322", "property": "core-level binding energy in X-ray photoemission", "of": {"line": "Al 2p3/2"}, "method": {"name": "HSE06 without the valence electrons' spin–orbit coupling, with a core electron lifted to the Fermi level on one atom in a supercell of 36 atoms, and the valence electrons relaxed (ΔSCF)", "program": "dft", "known_error": "In our tests without moments, this calculation in HSE06 missed 25 measured lines of B to Ti by 0.45 eV on average, mostly on the low side."}, "notes": ["The sites of Al are numbered as the structure lists them, and a value without a site is the mean over its atoms.", "The energies are the calculation's own, with no measured line to set their scale. In the supercell, the DFT code's search for a lower state of the electrons was off. Satellites, vibrations and surfaces are left out."], "values": {"binding_energy_from_the_fermi_level_eV": 72.84, "binding_energy_from_the_fermi_level_by_site_eV": {"Al1": 72.98, "Al2": 72.65, "Al3": 72.85}, "counted_from": "the Fermi level"}, "structure": {"cell": {"a": 4.867, "c": 8.837}, "sites": [["W", "2c", "1/3", "2/3", 0.25], ["Al", "2b", 0, 0, 0.25], ["Al", "2d", "1/3", "2/3", 0.75], ["Al", "6g", 0.6625, 0, 0]], "relaxed_in": "r²SCAN", "starting_structure": "a calculated one from the Materials Project"}, "ground_state": {"method": "r²SCAN", "program": "dft", "energy_above_hull_meV_per_atom": 0, "magnetic_order": "none"}, "notes_on_the_results": {"notes": ["The same calculation in plain r²SCAN gives a mean of 74.32 eV. Part of that difference is the core's own, and alike in all of the element's crystals."]}, "run_times": {"this_property": ["HSE06 single point (12 atoms, 192 k-points): 54 s on 16 vCPUs (AMD EPYC).", "HSE06 ΔSCF core-level binding energy from a ground state and a spin-polarised core-hole run, 3 runs (36 atoms, 4×4×4 k-mesh): 6.5 to 17 min each on 32 vCPUs, summing to 31 min.", "r²SCAN single point (12 atoms, 192 k-points): 7 s on 4 vCPUs (AMD EPYC).", "r²SCAN ΔSCF core-level binding energy from a ground state and a spin-polarised core-hole run, 3 runs (36 atoms, 4×4×4 k-mesh): 31 to 47 s each on 16 vCPUs (AMD EPYC), summing to 1.9 min.", "Together these used 17 vCPU-hours."]}}